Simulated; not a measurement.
{"formula": "Sc2Co2Ge", "space_group": "Immm", "property": "Bader charges", "method": {"name": "r²SCAN, with Bader's analysis of the density", "program": "our DFT code", "known_error": "In our tests on over 100 crystals, our DFT code's and VASP's mean charges of an element differed by 0.01 e in the median, and by about 0.3 e at most, in perchlorates, where our DFT code's match a calculation with all the electrons."}, "notes": ["A Bader charge is not an oxidation state: in a salt it's usually smaller, and in an alloy it also counts how the atoms share the space.", "Our own script averages the atoms' charges, and gives any maximum of the density on a bond between two like atoms of a non-metal or metalloid to those atoms.", "Electrons between the atoms, as in an electride, count as an atom's unless the density has a maximum there.", "The remaining notes are on the crystal's structure and ground state.", "r²SCAN puts the magnetic metals Cr, Fe and Co too low in energy beside many of their compounds, so one that has been made can seem unstable, most of all where that element is among its competing phases.", "r²SCAN can give a metal moments that are too large, or that the real one lacks, and can choose the wrong order."], "structure": {"cell": {"a": 3.972, "b": 5.045, "c": 7.857}, "sites": [["Sc", "4i", 0, 0, 0.2961], ["Co", "4g", 0, 0.2799, 0], ["Ge", "2b", 0, 0.5, 0.5]], "relaxed_in": "r²SCAN", "starting_structure": "a calculated one from the Alexandria database"}, "values": {"mean_charges_e": {"Sc": 1.51, "Co": -1.03, "Ge": -0.96}, "mean_basin_volumes_Å3": {"Sc": 11.2, "Co": 17.7, "Ge": 20.9}}, "ground_state": {"method": "r²SCAN", "program": "our DFT code", "energy_above_hull_meV_per_atom": 100, "magnetic_order": "ferromagnetic"}, "run_times": {"this_property": ["Our DFT code, r²SCAN single point with Bader charges (5 atoms, 1,280 k-points, spin-polarised): 2.3 min on 4 vCPUs (Intel Xeon)."]}}